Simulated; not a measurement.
{"molecule": "PhSH", "what": "The cross section and rate for the ionisation of benzenethiol by electrons, with its polarisability, in the gas", "formula": "C6H6S", "smiles": "Sc1ccccc1", "about": "Each species is calculated as one molecule in vacuum, in its lowest form found. Molecules are chosen to fill series, and some have never been made.", "series": ["The ions of the benzenes PhX, in the gas", "The ions of the thiols RSH, in the gas"], "method": {"structure": "The lowest form found of the neutral, a singlet, from starts that the learned potential OrbMol-v2 proposed. It was relaxed in ωB97X-D3(BJ), in PySCF.", "cross_section": "The binary-encounter-Bethe (BEB) model of Kim and Rudd (Phys. Rev. A 50, 3954), a formula with no fitted constant, on the binding and kinetic energies of Hartree–Fock orbitals from PySCF 2.15.1. Those are in def2-TZVP. The level with the largest share (97%) of the orbital that ωB97X-D3(BJ)'s ion lacks is moved to ωB97M-V's vertical ionisation energy, as is any that lies above that, and the others keep Hartree–Fock's energies, which are often too deep. The rates depend strongly on those levels, so they're rougher than the peak. It's the total over all the ions that a collision gives, but leaves out excitation followed by autoionisation. Orbitals of like energies are listed together. Atoms beyond Ne have that basis uncontracted, and SBKJC core potentials, after Huo and Kim (Chem. Phys. Lett. 319, 576). Ionisation from those cores is left out.", "on_G₀W₀'s_levels": "The same sum, on ωB97X-D3(BJ)'s orbitals in that basis, with their binding energies from PySCF's G₀W₀ (density-fitted, by analytic continuation), and with no level moved. Each estimates a band of the photoelectron spectrum, without spin–orbit coupling, though beyond about 20 eV a real band often breaks up into satellites. Levels that DFT puts deeper than 40 eV only keep DFT's energies, and are marked so. A level's make-up is Löwdin's, in the free atoms' orbitals.", "dipole_and_polarisability": "ωB97M-V without its VV10 term, in PySCF, with all electrons in x2c-TZVPPall and diffuse functions. The polarisability is the electronic part alone, from the dipole in small static fields."}, "checks_against_measurements": ["On 13 measured peak cross sections of main-group molecules (etchants, CO2 and halides of Si, Ga, Ge and Sn), BEB on Hartree–Fock's levels is off by a mean of 1.54 Å² (20.6%), and it misses the limits that were set beforehand (20% in values, 50% in their differences, and 85% of those with the right sign). Its mean signed error is -9.8%, and its largest is 3.71 Å². Its differences between related molecules are 38% off, and 10 of the 11 that are clearly not zero have the right sign. On those 13, BEB on G₀W₀'s levels is off by 22.7%, and misses the limits too. On 7 more (alcohols, oxides of nitrogen and C2H2), which are too few to judge, the two are off by 12.5% and 20.6%, or 16.1% and 19.5% with a rough value for SiMe4.", "The rates, and the cross sections away from the peak, aren't checked.", "On 240 measured photoelectron bands up to 20 eV, of 50 small closed-shell molecules with no metal (matched in order), G₀W₀ is off by a mean of 0.24 eV (1.6%) and at most 1.0 eV, which passes the limit of 3% that was set beforehand. On 58 measured first bands of closed shells, many with heavy atoms, G₀W₀ is off by a mean of 0.15 eV (1.3%) and at most 0.5 eV, which passes the limit of 3% that was set beforehand. Radicals' aren't checked.", "On 16 measured polarisabilities (of hydrides, halides, three metallocenes and OsO4), ωB97M-V is off by a mean of 0.31 Å³ (3.6%), which passes the limit of 6% that was set beforehand, as do its trends. It had no case like this one, so this counts as unchecked."], "vertical_ionisation_energy_eV": {"ωB97M-V": 8.32, "PBE0-D3(BJ)": 8.19, "r²SCAN-D4": 8.12, "B2GP-PLYP-D3(BJ)": 8.32, "CCSD(T)": 8.43}, "Hartree–Fock_orbitals_[binding_eV,kinetic_eV,electrons]": [[8.3, 26.9, 2, "moved to the ionisation energy"], [9.4, 28.0, 2], [11.3, 21.5, 2], [12.8, 28.8, 2], [13.7, 37.2, 2], [14.2, 24.8, 2], [14.3, 28.7, 2], [15.8, 31.2, 2], [16.2, 32.0, 2], [17.4, 35.1, 4], [19.0, 26.0, 2], [22.0, 37.0, 2], [22.7, 38.3, 2], [25.8, 28.0, 2], [27.8, 42.2, 2], [28.8, 32.3, 2], [31.7, 37.9, 2], [306.1, 435.9, 12]], "BEB_cross_section_Å²": {"10 eV": 0.488, "12 eV": 1.35, "15 eV": 3.04, "20 eV": 6.39, "30 eV": 11.3, "50 eV": 15.4, "70 eV": 16.2, "100 eV": 15.6, "200 eV": 12.2, "500 eV": 7.08, "1000 eV": 4.27}, "its_peak": {"eV": 71, "Å²": 16.2}, "BEB_rate_coefficient_for_Maxwellian_electrons_m³_per_s": {"kT = 2 eV": {"value": 6.9e-16, "with_the_methods'_highest_and_lowest_ionisation_energies": [6.6e-16, 7.5e-16]}, "kT = 3 eV": {"value": 4.5e-15, "with_the_methods'_highest_and_lowest_ionisation_energies": [4.4e-15, 4.7e-15]}, "kT = 5 eV": {"value": 2.5e-14, "with_the_methods'_highest_and_lowest_ionisation_energies": [2.5e-14, 2.6e-14]}, "kT = 10 eV": {"value": 1.2e-13, "with_the_methods'_highest_and_lowest_ionisation_energies": [1.2e-13, 1.2e-13]}}, "on_G₀W₀'s_levels": {"G₀W₀_levels_[binding_eV,kinetic_eV,electrons,make-up]": [[8.4, 27.3, 2, "52% C 2p, 47% S 3p"], [9.4, 30.1, 2, "98% C 2p"], [10.8, 23.4, 2, "56% C 2p, 43% S 3p"], [12.0, 31.6, 2, "42% S 3p, 40% C 2p"], [12.5, 37.9, 2, "68% C 2p, 29% H 1s"], [13.0, 24.5, 2, "89% C 2p"], [13.2, 29.7, 2, "37% C 2p, 29% S 3p"], [14.6, 32.6, 4, "64% C 2p, 23% H 1s"], [15.6, 36.3, 2, "60% C 2p, 22% H 1s"], [15.9, 34.1, 2, "58% C 2p"], [17.3, 26.2, 2, "56% C 2p, 26% H 1s"], [19.4, 37.9, 2, "48% C 2p, 26% C 2s"], [20.0, 38.7, 2, "52% C 2p, 29% C 2s"], [22.3, 31.4, 2, "29% C 2s, 28% S 3s"], [23.8, 42.9, 2, "59% C 2s, 27% C 2p"], [24.5, 30.1, 2, "38% C 2s, 25% S 3s"], [26.7, 37.9, 2, "70% C 2s"], [280.0, 435.4, 12, "99% C 1s", "DFT's"]], "BEB_cross_section_Å²": {"10 eV": 0.454, "12 eV": 1.37, "15 eV": 3.47, "20 eV": 7.43, "30 eV": 13.1, "50 eV": 17.4, "70 eV": 18.1, "100 eV": 17.4, "200 eV": 13.5, "500 eV": 7.77, "1000 eV": 4.68}, "its_peak": {"eV": 69, "Å²": 18.1}, "BEB_rate_coefficient_for_Maxwellian_electrons_m³_per_s": {"kT = 2 eV": 7.3e-16, "kT = 3 eV": 5e-15, "kT = 5 eV": 2.8e-14, "kT = 10 eV": 1.4e-13}, "agreement": "Its first level, at 8.38 eV, is 1% above ωB97M-V's vertical ionisation energy. Its peak is 12% above that on Hartree–Fock's levels, and its rate at kT = 3 eV is 11% above theirs."}, "in_ωB97M-V": {"dipole_moment_D": 1.05, "mean_polarisability_Å³": 13.8}, "atoms_in_ωB97X-D3(BJ)_Å": "S 0.000 0.000 0.000; C -1.744 -0.183 0.211; C -2.548 0.809 0.783; C -3.921 0.601 0.923; C -4.504 -0.594 0.498; C -3.700 -1.583 -0.073; C -2.328 -1.383 -0.218; H 0.093 1.249 0.477; H -2.102 1.748 1.122; H -4.539 1.385 1.370; H -5.579 -0.753 0.610; H -4.145 -2.523 -0.412; H -1.703 -2.160 -0.667", "run_times": ["ωB97X-D3(BJ) relaxations of a neutral species, with its vibrations, and its single points in four functionals and with spin–orbit coupling, and its ions at that structure, its Hartree–Fock orbitals and its dipole in small fields, in PySCF (13 atoms): 328 s on 8 vCPUs (AMD EPYC).", "ωB97X-D3(BJ) single points of a neutral and its cation, with the neutral's Hartree–Fock orbitals and G0W0 levels, in PySCF (13 atoms): 101 s on 4 vCPUs (AMD EPYC)."]}